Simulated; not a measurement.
{"formula": "RbNa2SnF8", "space_group": "P2/m", "property": "band gap", "method": {"name": "HSE06, without phonons or spin–orbit coupling, but for the values that name the coupling", "program": "dft", "known_error": "We have no test on such magnets, and in our tests on 44 magnetic insulators of 3d metals HSE06 missed the measured gap by 0.7 eV on average."}, "notes": ["Whether the gap is direct is judged in the zone of the magnetic cell, which is twice as large as the crystal's primitive cell and folds its bands.", "That is with the moments along c, and is only an estimate, since a magnet's band edges may be other states in the two methods.", "The remaining notes are on the crystal's structure and ground state.", "r²SCAN can choose the wrong magnetic order, or give one to a crystal that really has none."], "values": {"band_gap_eV": 4.55, "gap_type": "direct", "least_direct_gap_eV": 4.55, "band_gap_with_spin_orbit_eV": 4.55, "sizes_of_the_largest_moments_within_atomic_spheres_μB": {"F": 0.48}}, "structure": {"cell": {"a": 4.975, "b": 7.757, "c": 5.043, "beta": 90.63}, "sites": [["Rb", "1a", 0, 0, 0], ["Na", "2l", 0.5, 0.2806, 0.5], ["Sn", "1b", 0, 0.5, 0], ["F", "2m", 0.3059, 0, 0.4728], ["F", "2n", 0.2508, 0.5, 0.3073], ["F", "4o", 0.2151, 0.3149, 0.8375]], "relaxed_in": "r²SCAN", "starting_structure": "a calculated one from the Alexandria database"}, "ground_state": {"method": "r²SCAN", "program": "dft", "energy_above_hull_meV_per_atom": 24, "band_gap_eV": 2.56, "band_gap_with_spin_orbit_eV": 2.56, "magnetic_order": "antiferromagnetic"}, "notes_on_the_results": {"notes": ["Spin–orbit coupling doesn't change the gap in r²SCAN on this structure, and so is taken not to change HSE06's.", "The remaining notes are on the crystal's structure and ground state.", "The crystal's relaxation began in space group P-1 with 12 atoms in the primitive cell, and ended within 0.03 Å of the higher symmetry of space group P2/m."]}, "run_times": {"this_property": ["HSE06 single point with band energies (24 atoms, 24 k-points, bands at 4 k-points, spin-polarised): 47 s on 16 vCPUs (Intel Xeon)."]}}